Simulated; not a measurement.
{"material": "amorphous SiO₂/largely crystalline HfO₂ with an oxide layer of 50% Al and 50% Ta, at 10.9×10¹⁴ cations/cm²", "family": "thinner and thicker dipole layers between amorphous silica and largely crystalline hafnia", "design": {"dopant": "Ta", "codopant": "Al", "share": 50, "cations": 12}, "added_cations_1e14_per_cm2": {"Al": 5.44, "Ta": 5.44}, "method": "Learned potentials made this structure. NEP89 quenched the two films, and PET-MAD relaxed them, and then, with every mass set to 25 u, melted the middle of the stack at 5000 K, held it at 3200 K for 4.5 ps, cooled it to 1400 K in 9 ps and then to 100 K, and relaxed it. r²SCAN in our DFT code at 500 eV (PAW, Γ point, dipole correction) then relaxed it for up to 12 steps, towards 0.12 eV/Å. Atoms tagged 0 stayed where the potentials put them, and those tagged 2 moved as one body. The undoped stacks' and crystalline oxides' values were calculated beforehand in our DFT code, with the same PAW files. A threshold shift is the vacuum step of a blank, which is the same stack with a layer of HfO₂, less this stack's. The blank's layer has as many cations as this one. What HSE06 adds to the blank is taken from a blank with eight. No cell was tested for whether bonds still join the silica to the hafnia.", "check_against_measurements": {"summary": "At these doses this method failed its check, on La, Al and Y. With 4 cations their shifts from the blank were 0.165 V off (root mean square), where predicting no shift gives 0.166, and with 12 they were 0.37 V off, against 0.29. From the stack with no layer, which wasn't the check's zero, they were 0.05 and 0.20 V off. At both doses the three came out in the measured order, and differences between them were 0.04 and 0.31 V off, against 0.26 and 0.47 for predicting none. The measured values were interpolated or scaled from other doses. The other elements, and the gap, thickness and energy, are unchecked.", "properties": {}}, "limits": "There is no silicon channel, gate metal or fixed charge, and the layer was put at the interface by hand. The potentials have no explicit long-range electrostatics. PET-MAD's energies favour large dipoles more than r²SCAN's do, so it probably exaggerates differences between layers. The slab's free faces can set its gap. The melt's height is fixed by an assumed volume for each oxide, which the added thickness mostly repeats.", "zero_of_the_shifts": "The blank only adds HfO₂ to HfO₂, which should shift nothing, yet its vacuum step lies 0.41 ± 0.05 V from that of the stack with no layer, for an unknown cause. So the zero of these shifts is unsure by about that much, and those from the blank were mostly more negative than the measured ones.", "cells": 128, "threshold_shift_V": {"mean": 0.024, "standard_error": 0.073}, "added_thickness_angstrom": {"mean": 3.948, "standard_error": 0.023}, "slab_gap_r2SCAN_plus_HSE06_opening_eV": {"mean": 4.737, "standard_error": 0.038}, "energy_per_cation_from_crystalline_oxide_eV": {"mean": 0.276, "standard_error": 0.02}, "single_cells_shifts_V": [0.5, -0.7, 0.01, 1.85, -0.75, -0.18, 0.26, 0.85, -1.84, 1.22, -0.0, -2.15, -0.61, 0.18, 0.56, 0.18, 0.79, 0.3, 0.61, -0.64, 0.13, 0.14, 0.37, 0.6, -1.68, -1.44, -0.89, 0.43, 0.97, -0.68, 1.46, -0.02, -1.34, 1.43, 0.16, 1.16, -0.16, 0.43, -0.65, -0.88, 0.95, -0.06, 1.52, -0.2, 0.19, -0.97, 1.52, -0.38, -0.07, 0.1, -0.68, 0.5, -0.31, -0.41, 1.74, 0.45, 0.78, -1.1, 0.08, 0.22, 0.15, 1.14, 0.76, 0.4, -0.65, 0.87, -0.73, 0.38, -1.23, 0.97, 0.6, 0.92, -0.25, 1.12, -0.33, -0.31, 0.16, -0.03, -0.04, 0.52, 0.22, -0.28, 1.6, -1.39, 0.06, 1.01, 0.37, -0.74, -0.16, -0.8, -0.92, -1.16, -0.94, 0.08, -0.1, -0.75, -0.57, -0.62, 0.33, 0.28, 2.04, 0.74, -0.35, -0.27, 0.17, -0.74, 1.48, 1.49, 0.13, 1.03, -0.57, 0.54, 0.15, 0.24, -0.79, -0.24, -0.68, 0.01, -1.13, -0.16, -0.39, -0.27, -1.55, 0.82, -0.36, -1.51, 0.04, -0.63], "report": "Means over 128 cells, each ± its standard error. Learned potentials melted, quenched and relaxed them, and r²SCAN relaxed their middles further.\nThreshold shift from the blank: +0.02 ± 0.07 V. Single cells scatter by 0.83 V, with quartiles of −0.62, +0.05 and +0.53 V.\nThat is a dipole of +0.01 ± 0.02 D for each added cation, counted positive where the hafnia's side is positive.\nFrom the stack with no layer, the shift would be +0.43 ± 0.08 V. At this dose that zero came nearer the measurements, on the three elements that were compared.\nFormal ionic charges on the same atoms, with no electronic screening, would give +0.07 ± 0.30 V from the blank.\nIn 4 of the cells, HSE06 at fixed atoms moves the shift by −0.01 ± 0.01 V. That isn't included.\nMeasured with Al alone, in other stacks: +40 mV for each 10¹⁴/cm² (Suarez-Segovia et al., IEEE Electron Device Letters), and +0.12 V for 0.56 nm of its oxide (Zheng et al., IEEE Transactions on Electron Devices, 2022).\nMeasured with Ta alone, in other stacks: about +0.1 V from a cap of unknown dose (Sato et al., VLSI Symposium 2008).\nAl: effective coordination number 4.1, with Al–O bonds of 1.79 Å. Of its oxygens, 28% also bind Si and 42% Hf. Its depths have a standard deviation of 2.3 Å.\nTa: effective coordination number 4.8, with Ta–O bonds of 1.93 Å. Of its oxygens, 19% also bind Si and 48% Hf. Its depths have a standard deviation of 1.9 Å.\nAgainst the stack with no layer, Si–O–Si bridges change by −1.3 ± 0.2 a cell, and oxygens on just one Si by +2.6 ± 0.4. Against the blank, whose HfO₂ itself opens about two bridges, they change by +1.1 ± 0.2 and −2.2 ± 0.4.\nThickness added to the stack with no layer: +3.95 ± 0.02 Å. The melt was held 3.84 Å taller, by an assumed 35.2 Å³ for each added cation with its oxygen, so this thickness mostly repeats an input.\nGap of the whole slab: 4.74 ± 0.04 eV, against 5.10 in the blank. It is r²SCAN's mean of 3.63 eV, plus the 1.10 eV that HSE06 adds in 4 of the cells.\nIn r²SCAN the highest filled state lies 95% on O, with 21% in the two unmelted outer layers. In r²SCAN the lowest empty state lies 46% on Ta, 36% on O, 16% on Hf, with 16% in the two unmelted outer layers. A state's shares are as our DFT code divides it among the atoms, and another division would give other shares.\nEnergy to take in a cation from Al₂O₃ (space group 167, relaxed in r²SCAN in VASP) and Ta₂O₅ (space group 15, relaxed in r²SCAN in VASP): +0.28 ± 0.02 eV. It includes what the fast quench leaves in the glass.\nThe blank's layer has as many cations as this one. What HSE06 adds to the blank is taken from a blank with eight. No cell was tested for whether bonds still join the silica to the hafnia.\nr²SCAN's root mean square force on the melted atoms was 0.20 eV/Å before it relaxed them. The largest force left in a cell has a median of 0.10 eV/Å, and is at most 1.78.", "run_times": ["melt and quench of 2 cells with the learned potential PET-MAD, 64 runs (180 atoms): 3,320 to 6,117 s each on 4 vCPUs (AMD EPYC, Intel Xeon).", "r²SCAN relaxation in our DFT code, 128 runs (180 atoms): 128 to 906 s each on 16 vCPUs (AMD EPYC, Intel Xeon).", "HSE06 single point in our DFT code, 4 runs (180 atoms): 454 to 671 s each on 16 vCPUs (AMD EPYC)."]}